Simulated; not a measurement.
{"material": "amorphous SiO₂/largely crystalline HfO₂ with an oxide layer of 50% Nd and 50% Sc", "family": "dipole layers between amorphous silica and largely crystalline hafnia", "design": {"dopant": "Sc", "codopant": "Nd", "share": 50}, "added_cations_1e14_per_cm2": {"Nd": 3.63, "Sc": 3.63}, "method": "Learned potentials made this structure. NEP89 quenched the two films, and PET-MAD relaxed them, and then, with every mass set to 25 u, melted the middle of the stack at 5000 K, held it at 3200 K for 4.5 ps, cooled it to 1400 K in 9 ps and then to 100 K, and relaxed it. r²SCAN in our DFT code at 500 eV (PAW, Γ point, dipole correction) then relaxed it for up to 12 steps, towards 0.12 eV/Å. Atoms tagged 0 stayed where the potentials put them, and those tagged 2 moved as one body. The undoped stacks' and crystalline oxides' values were calculated beforehand in our DFT code, with the same PAW files. A threshold shift is the vacuum step of a blank, which is the same stack with a layer of HfO₂, less this stack's. The learned potential is poor for open 4f shells, so it melted La in place of Nd, and only the DFT relaxation tells the two apart. There Nd is trivalent, with its 4f electrons held in the core, so their levels are left out of the gap.", "check_against_measurements": "This method missed its check: for six elements, differences between mean shifts were 0.32 V off, where 0.25 was allowed and predicting no change gives 0.44. That supports a large change's direction, and not its size. The other quantities are unchecked. No measured shift was compared for Nd. Measured with Sc alone, in other stacks: −0.05 V for a whole film of its oxide, with fixed charge taken out (Adachi et al., ECS Transactions 11(4), 157, 2007).", "limits": "There is no silicon channel, gate metal or fixed charge, and the layer was put at the interface by hand. The potentials have no explicit long-range electrostatics. PET-MAD's energies favour large dipoles more than r²SCAN's do, so it probably exaggerates differences between layers. The slab's free faces can set its gap. The melt's height is fixed by an assumed volume for each oxide, which the added thickness mostly repeats.", "note": "This is one small glass. Its step scatters from glass to glass by 0.6 to 1.2 V, depending on the layer, so only the mean of many is a prediction. A state's shares are as our DFT code divides it among the atoms, and another division would give other shares.", "caution": "Some of these results are doubtful; see the notes after them.", "zero_of_the_shifts": "The blank only adds HfO₂ to HfO₂, which should shift nothing, yet its vacuum step lies 0.26 ± 0.05 V from that of the stack with no layer, for an unknown cause. So the zero of these shifts is unsure by about that much, and those from the blank were mostly more negative than the measured ones.", "threshold_shift_of_all_cells_V": {"mean": -0.433, "standard_error": 0.063, "cells": 128, "mean_from_the_stack_with_no_layer": -0.168}, "r2SCAN": {"vacuum_step_hafnia_less_silica_eV": -0.7, "slab_gap_eV": 4.29, "highest_filled_state_shares": {"Si": 0.0, "O": 0.95, "Hf": 0.04, "Sc": 0.0, "Nd": 0.0}, "lowest_empty_state_shares": {"Si": 0.02, "O": 0.4, "Hf": 0.06, "Sc": 0.31, "Nd": 0.2}, "threshold_shift_V": -0.826, "largest_force_left_eV_per_angstrom": 0.115, "dopants": {"Nd": {"effective_coordination_number": 6.35, "oxygen_bond_angstrom": 2.448, "share_of_its_oxygens_on_Si": 0.33, "share_of_its_oxygens_on_Hf": 0.62}, "Sc": {"effective_coordination_number": 4.51, "oxygen_bond_angstrom": 2.062, "share_of_its_oxygens_on_Si": 0.41, "share_of_its_oxygens_on_Hf": 0.47}}, "Si_O_Si_bridges": 43, "oxygens_on_one_Si": 10, "O_O_bonds": 0}, "structure_from_the_learned_potentials": {"cell_angstrom": [10.5, 10.5, 29.0], "elements": "Si Si O O Si O Si O Si Si O O O O O O Si O O Si O O Si O O O O O Si O O O O Si O O Si Si O O Si O Si Si O O Si Si O O O O O O Si O O O O O O O Si O O Si O Si Si O O Si O O O Hf Hf O Hf Hf O Hf Hf O O O O O O Hf O O O O O O O O O Hf Hf O O O Hf Hf O O O Hf O O O O Hf O Hf O O Hf Hf O Hf Hf Hf Hf O O O O O Hf O Hf O O O O O Hf O O O Hf Sc Sc Nd O O Sc Nd O O O O O O O O Nd Nd O Sc O", "tags": "10101111000111100010000110110000000110011110001110101001110001100001000111221222111212212211122122212112111212222121112212112121112222112121112211111111111111111111", "positions_angstrom": [[1.535, 5.134, 13.55], [3.743, 7.962, 6.132], [4.56, 2.213, 15.392], [6.683, 7.696, 8.027], [8.591, 8.749, 12.091], [1.23, 7.808, 9.488], [6.876, 0.941, 12.044], [2.725, 5.622, 9.221], [7.82, 4.75, 7.185], [2.595, 2.684, 7.462], [5.491, 1.182, 6.299], [2.129, 1.794, 12.353], [4.523, 2.744, 12.458], [6.48, 1.128, 13.622], [6.089, 0.06, 10.86], [7.615, 5.301, 8.704], [2.109, 6.927, 8.442], [10.08, 1.79, 8.298], [6.072, 6.842, 10.377], [6.416, 6.373, 8.912], [4.412, 10.348, 8.261], [3.906, 3.559, 7.781], [4.159, 0.345, 6.724], [7.083, 2.161, 16.118], [4.836, 7.402, 12.652], [9.396, 4.462, 7.022], [6.136, 5.052, 12.249], [3.921, 1.16, 10.464], [6.806, 7.455, 6.416], [1.114, 6.364, 7.31], [6.284, 1.548, 8.795], [2.072, 2.208, 8.898], [2.573, 7.153, 5.28], [4.028, 4.717, 8.902], [5.128, 5.672, 8.249], [0.211, 2.152, 10.756], [10.399, 8.762, 9.399], [6.64, 1.864, 7.23], [7.368, 5.939, 6.16], [6.833, 2.512, 11.467], [0.819, 2.729, 12.15], [0.222, 5.174, 14.568], [6.01, 1.362, 15.214], [9.496, 8.738, 6.488], [3.752, 9.564, 5.832], [1.523, 3.654, 6.788], [3.667, 1.389, 12.076], [0.69, 1.436, 9.389], [4.758, 4.065, 10.235], [0.493, 5.216, 5.092], [7.452, 7.618, 12.332], [6.892, 3.44, 6.953], [1.131, 4.317, 12.177], [9.544, 8.254, 8.049], [1.056, 6.641, 5.718], [4.954, 5.421, 16.115], [8.24, 10.439, 12.157], [0.563, 10.287, 9.49], [3.296, 7.754, 7.697], [2.926, 1.389, 6.571], [8.011, 1.134, 6.832], [10.337, 2.298, 13.356], [5.589, 3.635, 11.591], [10.473, 7.84, 5.535], [5.292, 7.533, 5.8], [9.605, 1.288, 6.804], [10.063, 10.273, 6.422], [5.172, 0.614, 9.567], [0.107, 3.94, 6.084], [7.954, 8.522, 5.945], [10.096, 2.412, 5.696], [6.102, 6.709, 11.98], [3.246, 9.298, 20.05], [1.064, 9.35, 16.619], [1.917, 4.03, 22.091], [8.637, 0.529, 23.472], [7.031, 2.251, 18.328], [4.635, 7.535, 21.897], [3.39, 0.531, 23.482], [6.051, 2.281, 22.372], [3.086, 3.931, 18.099], [1.754, 9.254, 18.657], [1.807, 2.256, 18.542], [9.888, 4.033, 21.886], [0.303, 0.541, 18.372], [9.887, 0.532, 21.89], [4.686, 2.285, 23.848], [5.736, 9.264, 20.251], [4.636, 0.535, 21.894], [0.804, 5.781, 22.372], [5.566, 7.776, 17.845], [0.532, 4.038, 18.172], [5.678, 0.665, 18.257], [9.885, 7.532, 21.887], [1.916, 7.533, 22.092], [8.445, 2.271, 19.897], [9.934, 2.284, 23.846], [7.494, 9.282, 23.896], [7.494, 5.777, 23.901], [4.435, 0.505, 19.8], [6.051, 9.281, 22.374], [1.427, 9.744, 13.894], [0.444, 7.445, 18.313], [2.244, 2.282, 23.908], [9.653, 7.49, 19.847], [9.427, 0.471, 19.86], [2.692, 4.271, 14.274], [2.245, 9.282, 23.907], [8.575, 9.13, 19.579], [3.389, 7.532, 23.484], [7.166, 0.531, 22.081], [4.636, 4.039, 21.897], [1.916, 0.532, 22.094], [0.524, 9.285, 20.278], [0.803, 2.281, 22.376], [5.771, 5.847, 20.098], [9.639, 10.09, 16.851], [8.473, 3.765, 17.815], [9.935, 9.278, 23.847], [8.64, 7.528, 23.473], [9.621, 4.016, 19.654], [7.493, 2.279, 23.895], [3.559, 3.984, 16.015], [4.538, 7.621, 19.772], [0.802, 9.281, 22.375], [1.808, 5.772, 18.521], [7.166, 4.031, 22.082], [3.009, 7.639, 18.222], [5.733, 3.838, 18.21], [8.252, 0.551, 17.972], [7.163, 7.529, 22.088], [3.389, 4.031, 23.483], [9.935, 5.779, 23.844], [8.639, 4.029, 23.471], [0.526, 5.691, 20.243], [0.513, 2.341, 20.192], [4.686, 5.782, 23.858], [3.278, 5.768, 19.883], [2.243, 5.782, 23.903], [4.466, 4.012, 19.779], [9.729, 0.778, 15.333], [8.562, 5.852, 19.488], [4.688, 9.284, 23.853], [6.049, 5.779, 22.38], [10.259, 0.204, 13.516], [6.624, 9.555, 17.433], [10.11, 3.192, 15.796], [5.798, 2.289, 20.247], [1.921, 6.713, 13.299], [3.295, 8.486, 13.171], [6.936, 5.701, 17.79], [3.266, 2.261, 19.96], [2.893, 0.453, 18.128], [2.311, 5.858, 16.487], [1.774, 2.395, 16.377], [8.335, 8.657, 16.595], [9.59, 8.708, 13.356], [5.676, 10.348, 15.775], [3.884, 0.038, 12.951], [2.954, 0.302, 15.534], [0.611, 7.61, 15.017], [3.384, 8.409, 15.12], [3.962, 7.112, 16.472], [9.392, 8.558, 10.668]]}, "structure_after_r2SCAN": {"cell_angstrom": [10.5, 10.5, 29.0], "elements": "Si Si O O Si O Si O Si Si O O O O O O Si O O Si O O Si O O O O O Si O O O O Si O O Si Si O O Si O Si Si O O Si Si O O O O O O Si O O O O O O O Si O O Si O Si Si O O Si O O O Hf Hf O Hf Hf O Hf Hf O O O O O O Hf O O O O O O O O O Hf Hf O O O Hf Hf O O O Hf O O O O Hf O Hf O O Hf Hf O Hf Hf Hf Hf O O O O O Hf O Hf O O O O O Hf O O O Hf Sc Sc Nd O O Sc Nd O O O O O O O O Nd Nd O Sc O", "tags": "10101111000111100010000110110000000110011110001110101001110001100001000111221222111212212211122122212112111212222121112212112121112222112121112211111111111111111111", "positions_angstrom": [[1.586, 5.181, 13.248], [3.743, 7.962, 6.132], [4.55, 2.114, 15.122], [6.683, 7.696, 8.027], [8.624, 8.717, 12.056], [1.249, 7.8, 9.489], [6.929, 0.888, 11.893], [2.725, 5.62, 9.215], [7.82, 4.75, 7.185], [2.595, 2.684, 7.462], [5.491, 1.182, 6.299], [2.196, 1.874, 12.293], [4.621, 2.746, 12.405], [6.502, 1.026, 13.435], [6.102, -0.018, 10.767], [7.615, 5.301, 8.704], [2.109, 6.927, 8.442], [10.08, 1.79, 8.298], [6.079, 6.853, 10.37], [6.416, 6.373, 8.912], [4.412, 10.348, 8.261], [3.906, 3.559, 7.781], [4.159, 0.345, 6.724], [7.077, 2.035, 15.839], [4.884, 7.344, 12.643], [9.396, 4.462, 7.022], [6.254, 5.014, 12.186], [3.959, 1.202, 10.411], [6.806, 7.455, 6.416], [1.114, 6.364, 7.31], [6.284, 1.548, 8.795], [2.072, 2.208, 8.898], [2.573, 7.153, 5.28], [4.028, 4.717, 8.902], [5.128, 5.672, 8.249], [0.22, 2.022, 10.741], [10.414, 8.735, 9.384], [6.64, 1.864, 7.23], [7.368, 5.939, 6.16], [6.89, 2.469, 11.338], [0.874, 2.777, 12.028], [0.31, 5.206, 14.303], [5.975, 1.237, 14.99], [9.496, 8.738, 6.488], [3.752, 9.564, 5.832], [1.523, 3.654, 6.788], [3.722, 1.435, 12.02], [0.707, 1.391, 9.351], [4.783, 4.073, 10.214], [0.493, 5.216, 5.092], [7.5, 7.581, 12.31], [6.892, 3.44, 6.953], [1.15, 4.358, 11.881], [9.544, 8.254, 8.049], [1.056, 6.641, 5.718], [5.046, 5.34, 15.758], [8.302, 10.41, 11.994], [0.589, 10.248, 9.424], [3.296, 7.754, 7.697], [2.926, 1.389, 6.571], [8.011, 1.134, 6.832], [10.384, 2.402, 13.229], [5.674, 3.616, 11.521], [10.473, 7.84, 5.535], [5.292, 7.533, 5.8], [9.605, 1.288, 6.804], [10.063, 10.273, 6.422], [5.182, 0.602, 9.536], [0.107, 3.94, 6.084], [7.954, 8.522, 5.945], [10.096, 2.412, 5.696], [6.153, 6.673, 11.965], [3.295, 9.232, 19.655], [1.097, 9.359, 16.242], [1.967, 3.957, 21.676], [8.686, 0.456, 23.057], [7.074, 2.191, 17.962], [4.685, 7.462, 21.482], [3.44, 0.458, 23.067], [6.1, 2.208, 21.957], [3.13, 3.87, 17.713], [1.815, 9.184, 18.254], [1.855, 2.187, 18.139], [9.937, 3.96, 21.471], [0.358, 0.49, 17.989], [9.936, 0.459, 21.475], [4.736, 2.211, 23.433], [5.796, 9.182, 19.821], [4.685, 0.462, 21.479], [0.853, 5.708, 21.957], [5.646, 7.661, 17.463], [0.583, 3.99, 17.745], [5.75, 0.596, 17.911], [9.934, 7.459, 21.472], [1.966, 7.46, 21.677], [8.509, 2.234, 19.51], [9.984, 2.211, 23.431], [7.544, 9.209, 23.481], [7.543, 5.704, 23.486], [4.469, 0.442, 19.399], [6.1, 9.208, 21.959], [1.484, 9.742, 13.519], [0.517, 7.373, 17.863], [2.293, 2.208, 23.492], [9.721, 7.432, 19.422], [9.474, 0.422, 19.466], [2.798, 4.334, 13.894], [2.294, 9.209, 23.492], [8.634, 9.065, 19.195], [3.438, 7.458, 23.069], [7.215, 0.458, 21.666], [4.686, 3.966, 21.482], [1.965, 0.458, 21.679], [0.586, 9.197, 19.86], [0.853, 2.208, 21.961], [5.831, 5.769, 19.679], [9.662, 10.054, 16.48], [8.52, 3.727, 17.397], [9.985, 9.204, 23.432], [8.689, 7.454, 23.058], [9.674, 3.97, 19.24], [7.542, 2.206, 23.48], [3.618, 3.951, 15.644], [4.591, 7.553, 19.368], [0.852, 9.207, 21.96], [1.878, 5.712, 18.119], [7.216, 3.958, 21.667], [3.083, 7.579, 17.826], [5.76, 3.75, 17.817], [8.302, 0.487, 17.628], [7.212, 7.456, 21.673], [3.438, 3.958, 23.068], [9.984, 5.705, 23.428], [8.688, 3.955, 23.056], [0.586, 5.634, 19.824], [0.572, 2.296, 19.777], [4.735, 5.709, 23.443], [3.334, 5.702, 19.484], [2.292, 5.709, 23.488], [4.502, 3.933, 19.378], [9.745, 0.795, 15.024], [8.625, 5.805, 19.07], [4.737, 9.211, 23.438], [6.098, 5.706, 21.964], [10.336, 0.245, 13.237], [6.694, 9.45, 17.153], [10.16, 3.195, 15.497], [5.84, 2.229, 19.853], [1.95, 6.754, 12.951], [3.292, 8.493, 12.916], [6.93, 5.614, 17.494], [3.306, 2.189, 19.555], [2.954, 0.384, 17.721], [2.416, 5.812, 16.102], [1.805, 2.334, 15.983], [8.379, 8.596, 16.285], [9.621, 8.73, 13.314], [5.614, 10.224, 15.514], [3.926, 0.061, 12.844], [2.967, 0.261, 15.232], [0.767, 7.611, 14.757], [3.275, 8.37, 14.848], [4.072, 7.056, 16.081], [9.435, 8.497, 10.648]]}, "notes_on_the_results": {"known_limit": "Where our DFT code holds a lanthanide's 4f shell in the core, it uses pslibrary's PAW files with an added f projector. That projector was set by agreement with VASP, so a repeat in VASP isn't wholly independent. "}, "run_times": ["melt and quench of 2 cells with the learned potential PET-MAD, 64 runs (164 atoms): 2,202 to 6,378 s each on 4 vCPUs (AMD EPYC, Intel Xeon).", "r²SCAN relaxation in our DFT code, 128 runs (164 atoms): 132 to 704 s each on 16 vCPUs (AMD EPYC, Intel Xeon).", "HSE06 single point in our DFT code, 4 runs (164 atoms): 435 to 778 s each on 16 vCPUs (AMD EPYC)."]}